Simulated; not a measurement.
{"formula": "Ca5Pt3", "space_group": "I4/mcm", "property": "Bader charges", "method": {"name": "r²SCAN, with Bader's analysis of the density", "program": "our DFT code", "known_error": "In our tests on over 100 crystals, our DFT code's and VASP's mean charges of an element differed by 0.01 e in the median, and by about 0.3 e at most, in perchlorates, where our DFT code's match a calculation with all the electrons."}, "notes": ["Sites are numbered by element in the order of the structure's list, and are given only where an element's atoms differ by 0.05 e or more.", "A Bader charge is not an oxidation state: in a salt it's usually smaller, and in an alloy it also counts how the atoms share the space.", "Our own script averages the atoms' charges, and gives any maximum of the density on a bond between two like atoms of a non-metal or metalloid to those atoms.", "Electrons between the atoms, as in an electride, count as an atom's unless the density has a maximum there.", "The values leave out spin–orbit coupling."], "caution": "The crystal's structure or ground state is in some doubt; see the notes after the results.", "structure": {"cell": {"a": 11.405, "c": 5.957}, "sites": [["Ca", "4b", 0, 0.5, 0.25], ["Ca", "16k", 0.0833, 0.2107, 0], ["Pt", "4a", 0, 0, 0.25], ["Pt", "8h", 0.1553, 0.6553, 0]], "relaxed_in": "r²SCAN", "starting_structure": "a calculated one from the Materials Project"}, "values": {"mean_charges_e": {"Ca": 1.29, "Pt": -2.16}, "charges_of_unlike_sites_e": {"Ca1": 1.2, "Ca2": 1.32, "Pt1": -1.75, "Pt2": -2.36}, "mean_basin_volumes_Å3": {"Ca": 14.8, "Pt": 39.9}}, "ground_state": {"method": "r²SCAN", "program": "our DFT code", "energy_above_hull_meV_per_atom": 33, "magnetic_order": "none"}, "notes_on_the_results": {"notes": ["The remaining notes are on the crystal's structure and ground state.", "Another structure of this formula, one built by analogy with a form of Ca₅Zn₃, in space group I4/mcm too but with its atoms arranged differently, lies 26 meV per atom below the crystal."]}, "run_times": {"this_property": ["Our DFT code, r²SCAN single point with Bader charges (16 atoms, 320 k-points): 13 s on 16 vCPUs (AMD EPYC)."]}}